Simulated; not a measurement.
{"formula": "Sr3Rh4Cu2", "space_group": "C2/m", "property": "plasma frequency and Fermi velocity", "method": {"name": "r²SCAN", "program": "The DFT code and BoltzTraP2 26.3.1", "known_error": "In our tests on 28 metals, its plasma frequencies missed the measured ones by 13% in the median and were mostly too high, most of all in the magnets Fe and FeSn, at 1.7 and 2.6 times the measured."}, "notes": ["BoltzTraP2 interpolated the bands from 1102 irreducible k-points. The sums over the Fermi surface are at 300 K, without spin–orbit coupling. The plasma frequency is Drude's, unscreened. All electrons are taken to have one mean free path λ, which isn't calculated. Correlations that make electrons heavier are left out.", "These are the figures of the magnetic order that is given, and can change much with that order."], "caution": "The crystal's structure or ground state is in some doubt; see the notes after the results.", "structure": {"cell": {"a": 10.801, "b": 4.407, "c": 8.423, "beta": 104.11}, "sites": [["Sr", "2a", 0, 0, 0], ["Sr", "4i", 0.3756, 0, 0.6242], ["Rh", "4i", 0.0846, 0, 0.6309], ["Rh", "4i", 0.243, 0, 0.9182], ["Cu", "4i", 0.3291, 0, 0.2306]], "relaxed_in": "r²SCAN", "starting_structure": "a calculated one from the Alexandria database"}, "values": {"plasma_frequency_eV": 2.46, "rms_fermi_velocity_1e5_m_per_s": 3.08, "resistivity_times_mean_free_path_1e-16_ohm_m2": 28.5, "lowest_plasma_frequency_eV": 1.03, "highest_plasma_frequency_eV": 3.54, "resistivity_times_mean_free_path_along_best_axis_1e-16_ohm_m2": 14.6, "resistivity_times_mean_free_path_along_worst_axis_1e-16_ohm_m2": 159}, "ground_state": {"method": "r²SCAN", "program": "dft", "energy_above_hull_meV_per_atom": 32, "magnetic_order": "antiferromagnetic", "kind_of_order_is_decided_in_this_method": false}, "notes_on_the_results": {"notes": ["The plasma frequency is 3.54 eV at 22° from the normal to the ab plane, 2.14 along b and 1.03 at 11° from [10−1], with a root mean square of 2.46. On their own k-mesh, these sums have 0.53 states per eV and atom at the Fermi level.", "The resistivity times λ is 14.6 × 10⁻¹⁶ Ω m² at 22° from the normal to the ab plane, 32.8 along b and 159 at 11° from [10−1], with a harmonic mean of 28.5.", "The remaining notes are on the crystal's structure and ground state.", "The magnetic order is undecided, since the lowest states are too close to rank with confidence. DFT often gives a metal weak moments that the real one lacks, so this one's may not be real.", "The ground state leaves out spin–orbit coupling, which is strong on Rh, and can change or remove the moments, and with them the order and any gap."]}, "run_times": {"this_property": ["r²SCAN single point with band energies, 14 runs (18 atoms, 288 k-points, spin-polarised): from 68 s (bands at 64 k-points) to 2.8 min (bands at 160 k-points) on 16 vCPUs, summing to 27 min.", "BoltzTraP2, band interpolation and Boltzmann transport, 4 runs (18 atoms, 18 bands): from 3 s (64 irreducible k-points) to 10 s (1,102 irreducible k-points) on 4 vCPUs (AMD EPYC), summing to 23 s.", "Together these used 7.1 vCPU-hours."]}}